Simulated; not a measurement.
{"formula": "CuSnSbS4", "space_group": "Imma", "property": "Mössbauer parameters", "of": {"nucleus": "119Sn"}, "method": {"name": "r²SCAN", "program": "dft", "known_error": "In our tests its isomer shifts missed 27 measured ones by 0.12 mm/s on average, and its splittings were typically a quarter off, and too large for tin(II)."}, "notes": ["The parameters are for atoms at rest. Velocities are for the γ ray of 23.87 keV. The splitting has the sign of eQVzz, for the excited level's tabulated quadrupole moment Q of −132 mb (Stone, IAEA, INDC(NDS)-0833, 2021).", "The isomer shift is against CaSnO₃ or SnO₂, from the density at the nucleus by a straight line that is fitted to the measured shifts of 27 sites. How well it ranks similar crystals hasn't been tested.", "Spin–orbit coupling is left out, which can move the gradients at and beside Sn and Sb. In our tests it moved some heavy elements' by next to nothing, and Bi's in Bi₂Se₃ by over half.", "The remaining notes are on the crystal's structure and ground state.", "r²SCAN puts Cu's and Ag's filled d levels too high, so such a compound's gap is typically 0.6 to 1.1 eV too narrow, and can close."], "structure": {"cell": {"a": 7.512, "b": 7.683, "c": 10.589}, "sites": [["Cu", "4e", 0, 0.25, 0.6316], ["Sn", "4a", 0, 0, 0], ["Sb", "4c", 0.25, 0.25, 0.25], ["S", "8h", 0, 0.0059, 0.7557], ["S", "8i", 0.2415, 0.25, 0.9916]], "relaxed_in": "r²SCAN", "starting_structure": "a calculated one from the Alexandria database"}, "values": {"sites": {"Sn": {"isomer_shift_mm_per_s": 1.54, "quadrupole_splitting_mm_per_s": 0.33, "Vzz_1e21_V_per_m2": -3.96, "asymmetry": 0.34, "Vzz_axis": "along c (towards a neighbouring S)"}}}, "ground_state": {"method": "r²SCAN", "program": "dft", "energy_above_hull_meV_per_atom": 64, "magnetic_order": "none"}, "notes_on_the_results": {"notes": ["By Löwdin's projections, Sn's valence shell holds 1.29 s and 1.94 p electrons, of which the p orbital along the axis of Vzz holds 0.65 electrons, and the two across it 0.64 each on average. These counts move charge from anions to cations, so they compare only between sites with like neighbours, and to about 0.03 electron. In our tests an imbalance of under 0.2 electron followed the gradient poorly. In a few test crystals an s electron was worth about +3.6 mm/s of shift, and a p electron −0.4."]}, "run_times": {"this_property": ["r²SCAN single point with electric field gradients, 2 runs (14 atoms): 11 s (300 k-points) and 15 s (600 k-points) on 16 vCPUs (AMD EPYC).", "r²SCAN single point (14 atoms, 300 k-points): 14 s on 16 vCPUs (AMD EPYC).", "Together these used 11 vCPU-minutes."]}}